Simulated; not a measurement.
{"formula": "CaAl2O4", "space_group": "P2_1/m", "property": "relaxed structure and formation energy", "method": {"name": "r²SCAN", "program": "dft", "known_error": "On oxides and halides in our tests, it missed measured formation enthalpies by 0.07 eV per atom and volumes by 1% on average. Its competing phases and elements may have used one too. Put on one zero, their energies agreed within 0.13 meV per atom in nine of ten, but about one magnetic run in fifty ended in another state."}, "notes": ["A learned potential took the relaxation's first steps, and DFT finished it. No distortion of lower symmetry was looked for, except any that an order of spins or orbitals brings, so the crystal may be unstable against one.", "The hull is built from a list of measured and predicted phases of these elements, in the same method. Most of those were relaxed by a learned potential and then loosely by DFT, which in a few left the potential's cell as it was.", "A label such as Al1 counts that element's sites, in the structure's order.", "The formation energy is relative to fcc Ca, fcc Al and O₂ molecules.", "The gap in r²SCAN is typically 20 to 30% too narrow, by our tests."], "structure": {"cell": {"a": 5.559, "b": 3.762, "c": 7.052, "beta": 101.4}, "sites": [["Ca", "2e", 0.2312, 0.25, 0.4282], ["Al", "2e", 0.3464, 0.25, 0.8712], ["Al", "2e", 0.8442, 0.25, 0.8877], ["O", "2e", 0.0424, 0.25, 0.6969], ["O", "2e", 0.1433, 0.25, 0.0746], ["O", "2e", 0.5568, 0.25, 0.6934], ["O", "2e", 0.6421, 0.25, 0.0715]], "relaxed_in": "r²SCAN", "before_relaxation": {"source": "a calculated one from the Materials Project", "space_group": "P2_1/m", "cell": {"a": 5.56, "b": 3.757, "c": 7.059, "beta": 101.23}, "sites": [["Ca", "2e", 0.2315, 0.25, 0.4281], ["Al", "2e", 0.3471, 0.25, 0.8714], ["Al", "2e", 0.8448, 0.25, 0.8878], ["O", "2e", 0.0436, 0.25, 0.6977], ["O", "2e", 0.1431, 0.25, 0.0742], ["O", "2e", 0.5581, 0.25, 0.6941], ["O", "2e", 0.6418, 0.25, 0.0714]]}}, "values": {"formation_energy_eV_per_atom": -3.326, "energy_above_hull_meV_per_atom": 0, "cohesive_energy_eV_per_atom": 6.27, "band_gap_eV": 5.7, "gap_is_direct": false, "least_direct_gap_eV": 5.88, "density_g_per_cm3": 3.63, "volume_Å3_per_atom": 10.33, "magnetic_order": "none", "dimensions_of_bonding": 3, "is_polar": false, "nearest_neighbours_Å": {"Al–O": 1.88, "Ca–O": 2.33}, "neighbours": {"Ca": "7 O at 2.33 to 2.47 Å", "Al1": "6 O at 1.88 to 1.99 Å [AlO₆ octahedron, angles 81 to 99°]", "Al2": "6 O at 1.88 to 1.91 Å [AlO₆ octahedron, angles 84 to 96°]", "O1 and O3": "2 Al at 1.88 to 1.90 Å (94 to 96° apart) and 3 Ca at 2.33 to 2.47 Å", "O2": "4 Al (2 at 1.90, 1 at 1.91 and 1 at 1.99 Å) and 1 Ca at 2.44 Å", "O4": "4 Al (1 at 1.88, 2 at 1.92 and 1 at 1.94 Å)"}, "shortest_distances_of_other_pairs_Å": {"Al–Al": 2.75, "Ca–Al": 2.88, "Ca–Ca": 3.49}, "lowest_mixture_of_other_formulas": [{"formula": "Ca5Al6O14", "space_group": "Cmc2_1", "share_of_atoms": 0.51, "formation_energy_eV_per_atom": -3.314, "structure_is_from": "the Materials Project"}, {"formula": "CaAl4O7", "space_group": "C2/c", "share_of_atoms": 0.49, "formation_energy_eV_per_atom": -3.317, "structure_is_from": "the Materials Project"}], "energy_above_that_mixture_meV_per_atom": -11}, "measured": ["Measured on CaAl2O4 (P21/c): density 2.98 g/cm³ (printed as relative density).", "Measured on CaAl2O4 (P21/c): density 2.98 g/cm³.", "Measured on CaAl2O4 (orthorhombic): density 2.98 g/cm³ (single crystal).", "Measured on CaAl2O4 (P21/c): formation enthalpy -2326.3 kJ/mol (298.15 K).", "Measured on CaAl2O4 (monoclinic, P21/c): formation enthalpy -2323 kJ/mol.", "Measured on CaAl2O4 (P21/c): formation enthalpy -2320 kJ/mol (298 K, thermochemical tables).", "Measured on CaAl2O4 (P21/c): volume 12.76 Å³/atom (diffraction).", "Measured on CaAl2O4 (P21/c): volume 12.73 Å³/atom (diffraction)."], "notes_on_the_results": {"notes": ["Through its 7 O, Ca shares faces with 2 Al, edges with 6 Ca and 1 Al, and corners with 8 Al. Through its 6 O, Al1 shares edges with 1 Ca and 6 Al, and corners with 5 Ca and 2 Al (Al–O–Al 156°). Through its 6 O, Al2 shares faces with 2 Ca, edges with 6 Al, and corners with 3 Ca and 2 Al (Al–O–Al 164°).", "Another structure of this formula, one from the Materials Project in space group P2_1/c, lies 9 meV per atom above the crystal.", "The relaxed crystal is itself among the listed phases, one from the Materials Project, and the Materials Project or the COD lists a sample in its space group.", "No moments survive from a start with parallel spins.", "The band gap is indirect, from the zone-boundary point k = (0, 0, 0.5) to a point near k = (0, 0.26, 0). The least direct gap lies at Γ. Here k is in the reciprocal axes of the conventional cell."]}, "run_times": {"relaxation_and_ground_state": ["r²SCAN single point, 2 runs (14 atoms): 9 s (280 k-points) and 10 s (60 k-points, spin-polarised) on 4 vCPUs (AMD EPYC).", "r²SCAN relaxation (14 atoms, 60 k-points, 5 steps): 8 s on 4 vCPUs (AMD EPYC).", "r²SCAN single point with band energies (14 atoms, 60 k-points, bands at 142 k-points): 4 s on 16 vCPUs (AMD EPYC).", "r²SCAN single point with band energies (14 atoms, 60 k-points, bands at 40 k-points): 12 s on 4 vCPUs (AMD EPYC).", "Together these used 3.7 vCPU-minutes."]}}